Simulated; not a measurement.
{"material": "amorphous Si₇₇Al₂₃ oxide", "family": "silicate glasses and oxynitrides", "design": {"base": "Si", "second": "Al", "second_percent": 23, "third": null, "third_percent": 0, "fourth": null, "fourth_percent": 0, "nitrogen": 0}, "nominal_atomic_percent": {"Al": 7.97, "O": 65.34, "Si": 26.69}, "method": "One cell of this glass, which learned potentials quenched from the melt and DFT then relaxed. One cell's values scatter about the glass's. Springs kept the hot anions from pairing. So fast a quench leaves more disorder than a real glass has, and the composition may really crystallise or unmix. VASP then calculated the cells in r²SCAN+rVV10 at one k-point, without spin. A cell counts as relaxed if no force is over 0.15 eV/Å. A learned potential proposes how the ions follow a strain or a field, and directions in which it slides are pinned. That can leave one cell's modulus a fifth too high. The moduli are Voigt's averages, an upper bound. Neighbours are counted within 1.32 times the cation's usual distance to its three nearest anions, and their means are over the cations. The mean bond length averages each kind of bond's median. The formation energy is from the elements' crystals and molecules, whose runs had their own cutoff and k-meshes, with no correction. The electrons' responses are plain r²SCAN's. The spectrum is of independent electrons on a finer mesh, with the empty bands raised by HSE06's shift. Tauc's line is fitted where α is 30,000 to 200,000 per cm, and no gap is given where it ends well below the cells' lowest transitions. The index is at 633 nm, from ε∞ in a finite field, with that spectrum's dispersion.", "check_against_measurements": {"summary": "Against measurements on dense films and bulk glasses of oxides and oxynitrides, this method's mean error, and its root-mean-square error in a change, were: density 1% low and 5% (45 cases); Young's modulus 18% low and 21% (29 cases); index 1% high and 3% (34 cases); dielectric constant κ 3% low and 37% (76 cases); Tauc gap 13% low and 23% (31 cases, and 1 with no value). Over amorphous materials of all sorts, they were 1% high and 2% for 50 bond lengths, and 1% high and 13% for 53 coordination numbers. No formation energy or thermal conductivity was compared.", "properties": {"density": {"bar": "met", "least_change_taken_as_resolved": "12%"}, "Young's modulus": {"bar": "missed, with an error in a change of 21% (23% among films), against a bar of 11% and 64% for predicting no change", "least_change_taken_as_resolved": "26%"}, "refractive index": {"bar": "missed, with an error in a change of 4.1% among films, against a bar of 3.5% and 19% for predicting no change", "least_change_taken_as_resolved": "7%"}, "dielectric constant κ": {"bar": "missed, with an error in a change of 37% (45% among films), against a bar of 15% and 90% for predicting no change", "least_change_taken_as_resolved": "57%"}, "Tauc gap": {"bar": "missed, with an error in a change of 23%, against a bar of 9% and 39% for predicting no change", "least_change_taken_as_resolved": "26%"}, "mean bond length": {"bar": "missed, with an error in a change of 2.7% among films, against a bar of 2% and 22% for predicting no change", "least_change_taken_as_resolved": "4%"}, "mean coordination number": {"bar": "missed, with an error in a change of 13% (15% among films), against a bar of 10% and 69% for predicting no change", "least_change_taken_as_resolved": "17%"}}}, "atoms_in_the_cell": {"Al": 8, "O": 66, "Si": 27}, "density_g_per_cm3": 2.488, "youngs_modulus_gpa": 84.582, "mean_coordination": 4.057, "mean_bond_length_angstrom": 1.66, "formation_energy_ev_per_atom": -3.006, "static_dielectric_constant": 4.731, "refractive_index": 1.524, "tauc_gap_ev": 6.955, "bulk_modulus_gpa": 49.891, "shear_modulus_gpa": 34.738, "electronic_dielectric_constant": 2.296, "hse06_gap_between_levels_at_gamma_ev": 6.005, "failures": [], "structure_from_the_learned_potential": {"cubic_cell_side_angstrom": 11.099, "positions_angstrom": {"Al": [[5.394, 9.706, 4.214], [2.216, 9.36, 7.639], [7.399, 9.46, 6.836], [9.647, 10.133, 5.552], [6.325, 6.175, 2.441], [4.128, 8.025, 9.831], [7.85, 7.751, 4.239], [0.858, 3.977, 6.426]], "O": [[0.088, 10.755, 2.642], [4.515, 2.533, 2.732], [2.551, 3.638, 6.415], [11.068, 2.501, 6.367], [9.651, 6.423, 0.897], [0.565, 8.23, 2.826], [6.973, 9.037, 8.461], [5.714, 9.148, 2.585], [1.695, 4.302, 10.804], [5.266, 4.202, 4.735], [6.933, 2.379, 3.781], [9.456, 8.665, 9.305], [0.737, 1.901, 3.884], [4.144, 8.828, 4.922], [9.001, 4.942, 7.062], [3.323, 6.336, 10.465], [9.838, 5.132, 9.74], [9.244, 8.842, 6.735], [4.867, 9.141, 0.032], [6.292, 6.576, 4.206], [4.687, 0.182, 9.498], [3.103, 8.523, 1.896], [5.133, 6.897, 1.419], [8.291, 11.001, 6.442], [6.892, 10.968, 10.847], [7.885, 1.195, 8.737], [7.077, 4.176, 8.789], [3.284, 10.759, 7.277], [1.755, 6.302, 1.512], [0.463, 9.555, 7.873], [9.854, 3.693, 0.836], [6.907, 9.058, 5.158], [7.787, 7.303, 2.429], [4.87, 0.215, 3.839], [5.25, 6.853, 9.177], [11.065, 2.498, 9.917], [0.734, 4.559, 8.319], [6.264, 4.479, 2.339], [10.745, 6.966, 7.81], [2.574, 0.72, 2.474], [9.405, 9.242, 4.009], [9.322, 1.577, 4.554], [6.514, 5.597, 6.647], [2.366, 2.596, 8.85], [4.702, 0.429, 1.118], [5.204, 4.486, 10.602], [7.681, 4.978, 0.114], [9.569, 9.005, 1.453], [2.879, 8.835, 9.141], [7.664, 7.97, 10.966], [2.224, 8.057, 6.465], [2.526, 6.968, 3.982], [7.514, 2.387, 6.341], [0.801, 6.615, 10.097], [6.892, 2.469, 10.795], [7.916, 6.647, 8.658], [11.08, 5.128, 5.505], [11.061, 11.059, 5.507], [4.497, 2.079, 7.596], [8.693, 4.134, 4.648], [0.442, 1.737, 1.248], [9.168, 1.222, 0.015], [4.178, 6.358, 5.85], [3.936, 4.631, 8.352], [6.003, 0.135, 7.168], [8.96, 6.699, 5.009]], "Si": [[1.858, 5.898, 11.079], [10.874, 1.511, 5.139], [3.235, 7.594, 5.34], [8.68, 7.719, 1.107], [1.992, 7.52, 2.587], [1.0, 0.994, 2.575], [1.197, 3.424, 9.522], [9.287, 5.04, 0.159], [9.484, 5.282, 5.519], [6.715, 3.999, 10.362], [4.492, 5.496, 9.572], [4.183, 0.947, 2.598], [10.39, 2.256, 0.276], [7.617, 5.335, 7.783], [11.014, 5.898, 8.944], [5.533, 5.666, 5.374], [5.72, 3.395, 3.38], [10.491, 9.325, 2.753], [4.498, 0.462, 7.883], [7.74, 1.16, 10.357], [8.133, 2.638, 4.822], [4.706, 8.422, 1.607], [7.925, 8.09, 9.359], [7.405, 1.047, 7.204], [10.354, 8.556, 7.949], [5.271, 10.807, 10.917], [3.376, 3.234, 7.711]]}}, "structure_relaxed_by_dft": {"cubic_cell_side_angstrom": 11.066, "positions_angstrom": {"Al": [[5.385, 9.684, 4.202], [2.197, 9.347, 7.61], [7.331, 9.476, 6.832], [9.61, 10.107, 5.546], [6.301, 6.169, 2.446], [4.133, 7.998, 9.789], [7.831, 7.746, 4.236], [0.872, 3.971, 6.389]], "O": [[0.07, 10.736, 2.645], [4.482, 2.536, 2.725], [2.561, 3.616, 6.363], [11.043, 2.496, 6.361], [9.63, 6.409, 0.901], [0.55, 8.208, 2.826], [6.919, 9.006, 8.448], [5.699, 9.136, 2.569], [1.695, 4.284, 10.747], [5.248, 4.184, 4.73], [6.914, 2.367, 3.753], [9.412, 8.639, 9.296], [0.742, 1.905, 3.878], [4.14, 8.788, 4.895], [8.99, 4.903, 7.043], [3.313, 6.322, 10.421], [9.812, 5.103, 9.707], [9.193, 8.83, 6.731], [4.845, 9.112, 0.028], [6.263, 6.57, 4.207], [4.681, 0.194, 9.466], [3.08, 8.508, 1.892], [5.101, 6.873, 1.422], [8.279, 10.989, 6.43], [6.882, 10.904, 10.822], [7.86, 1.202, 8.721], [7.062, 4.141, 8.774], [3.273, 10.736, 7.235], [1.744, 6.282, 1.502], [0.456, 9.538, 7.876], [9.84, 3.676, 0.833], [6.883, 9.051, 5.147], [7.762, 7.284, 2.435], [4.864, 0.226, 3.841], [5.257, 6.824, 9.15], [11.029, 2.482, 9.867], [0.74, 4.544, 8.268], [6.243, 4.475, 2.333], [10.699, 6.952, 7.773], [2.568, 0.683, 2.481], [9.361, 9.213, 4.004], [9.297, 1.564, 4.549], [6.495, 5.566, 6.639], [2.372, 2.576, 8.797], [4.691, 0.435, 1.113], [5.175, 4.455, 10.581], [7.658, 4.961, 0.125], [9.528, 8.994, 1.439], [2.897, 8.813, 9.084], [7.615, 7.929, 10.943], [2.188, 8.053, 6.429], [2.516, 6.934, 3.969], [7.483, 2.404, 6.317], [0.796, 6.598, 10.051], [6.864, 2.442, 10.788], [7.901, 6.618, 8.631], [11.062, 5.121, 5.468], [11.041, 11.013, 5.503], [4.519, 2.074, 7.561], [8.676, 4.127, 4.616], [0.471, 1.734, 1.234], [9.156, 1.196, 0.022], [4.153, 6.338, 5.855], [3.931, 4.615, 8.317], [6.003, 0.112, 7.142], [8.922, 6.685, 5.014]], "Si": [[1.85, 5.879, 11.035], [10.853, 1.501, 5.134], [3.215, 7.569, 5.323], [8.647, 7.697, 1.107], [1.974, 7.496, 2.578], [1.002, 0.993, 2.57], [1.198, 3.403, 9.467], [9.266, 5.023, 0.163], [9.464, 5.27, 5.499], [6.691, 3.974, 10.349], [4.485, 5.473, 9.544], [4.169, 0.946, 2.595], [10.373, 2.238, 0.269], [7.604, 5.298, 7.767], [10.975, 5.875, 8.898], [5.512, 5.65, 5.372], [5.697, 3.387, 3.367], [10.445, 9.306, 2.744], [4.492, 0.458, 7.851], [7.722, 1.141, 10.343], [8.11, 2.634, 4.796], [4.683, 8.402, 1.603], [7.881, 8.057, 9.336], [7.392, 1.067, 7.186], [10.309, 8.54, 7.936], [5.259, 10.77, 10.885], [3.386, 3.222, 7.663]]}}, "run_times": ["melt and quench on the learned potential PET-MAD-S 1.6, 4 runs (98 to 101 atoms): 3,274 to 3,448 s each on 4 vCPUs (Intel Xeon).", "r²SCAN+rVV10 relaxation in VASP, 6 runs (98 to 101 atoms): 310 to 421 s each on 16 vCPUs (AMD EPYC, Intel Xeon).", "r²SCAN response to a field in VASP, 4 runs (101 atoms): 660 to 1,147 s each on 16 vCPUs (AMD EPYC, Intel Xeon).", "r²SCAN response to a field in VASP (again, by damped steps, as the Born charges had missed their sum rule), 2 runs (101 atoms): 1,655 to 1,709 s each on 16 vCPUs (AMD EPYC).", "r²SCAN+rVV10 force constants in VASP, 4 runs (101 atoms): 581 to 666 s each on 16 vCPUs (AMD EPYC).", "r²SCAN+rVV10 elastic constants in VASP, 6 runs (98 to 101 atoms): 578 to 1,031 s each on 16 vCPUs (AMD EPYC, Intel Xeon).", "HSE06 levels in VASP, 4 runs (101 atoms): 96 to 204 s each on 16 vCPUs (AMD EPYC, Intel Xeon).", "r²SCAN optical spectrum in VASP, 4 runs (101 atoms): 370 to 438 s each on 16 vCPUs (AMD EPYC, Intel Xeon).", "melt and quench on the learned potential PET-MAD-S 1.6 (with VASP's single points, to correct its pressure), 2 runs (101 atoms): 5,660 to 5,827 s each on 4 vCPUs (AMD EPYC)."]}